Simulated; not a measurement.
{"material": "amorphous Sb₄₁Te₅₉", "family": "selector and phase-change alloys", "design": {"base": "Sb", "second": "Te", "second_percent": 59, "third": null, "third_percent": 0, "fourth": null, "fourth_percent": 0}, "nominal_atomic_percent": {"Sb": 41.0, "Te": 59.0}, "method": "One cell of this glass, which learned potentials quenched from the melt and DFT then relaxed. One cell's values scatter about the glass's. The melts were cooled under a load, which was chosen to bring six trial glasses near their measured densities. So fast a quench leaves more disorder than a real glass has, and the composition may really crystallise or unmix. The cells were relaxed in r²SCAN+rVV10 at one k-point, without spin, first by VASP and then more tightly by our DFT code, which moved this cell's atoms by up to 0.10 Å. The density, the neighbours, the spectrum and HSE06's levels are our DFT code's, of the cells as it left them. The moduli, the formation energy and any dielectric constant are VASP's, of the cells as VASP had left them. A cell counts as relaxed if no force is over 0.15 eV/Å. A learned potential proposes how the ions follow a strain or a field, and directions in which it slides are pinned. That can leave one cell's modulus a fifth too high. The moduli are Voigt's averages, an upper bound. Neighbours are counted within 0.4 Å of the sum of their covalent radii but not across four-membered rings, and their means are over the atoms. The mean bond length averages each kind of bond's median. The formation energy is from the elements' crystals and molecules, whose runs had their own cutoff and k-meshes, with no correction. The electrons' responses are plain r²SCAN's. The spectrum is our DFT code's, of independent electrons on a 2×2×2 mesh, with the empty bands raised by HSE06's shift. Tauc's line is fitted where α is 100,000 to 400,000 per cm. The index is at 1550 nm, from that spectrum alone. The index leaves out the defects' absorption, below the Tauc gap or under 0.25 eV in r²SCAN. From that cut up to the foot of the range of Tauc's fit, or to 0.2 eV above the cut if that is higher, ε₂ is capped by a curve of Tauc's form, (1 − cut/E)², which is scaled to meet the spectrum there, so that ε₂ falls to zero with no step. That shape is a choice. The cut, and the share of ε₂ that the cap keeps, are the whole glass's. A nearly gapless cell's index can be a fifth from the others'. In plain r²SCAN this cell's gap is 0.33 eV at Γ, but 0.10 eV on the spectrum's mesh, so a gap at Γ overstates its band gap.", "check_against_measurements": {"summary": "Against measurements on chalcogenide films and glasses, this method's mean error, and its root-mean-square error in a change, were: density 3% low and 4% (32 cases, and 1 with no value); Young's modulus 14% low and 20% (32 cases); index 7% high and 11% (18 cases); dielectric constant κ 4% high and 24% (8 cases, and 2 with no value); Tauc gap 22% low and 29% (27 cases). Over amorphous materials of all sorts, they were 1% high and 2% for 50 bond lengths, and 1% high and 13% for 53 coordination numbers. Between like materials the Tauc gap did no better than predicting no change. There were too few cases to judge dielectric constant κ. No formation energy or thermal conductivity was compared. The check didn't have the cap on the spectrum, or our DFT code's relaxation, spectra and levels, so the errors with those are untested.", "properties": {"density": {"bar": "met", "least_change_taken_as_resolved": "10%"}, "Young's modulus": {"bar": "missed, with an error in a change of 20%, against a bar of 13% and 44% for predicting no change", "least_change_taken_as_resolved": "22%"}, "refractive index": {"bar": "missed, with an error in a change of 11%, against a bar of 3.5% and 22% for predicting no change", "least_change_taken_as_resolved": "13%"}, "mean bond length": {"bar": "missed, with an error in a change of 2.7% among films, against a bar of 2% and 22% for predicting no change", "least_change_taken_as_resolved": "4%"}, "mean coordination number": {"bar": "missed, with an error in a change of 13% (15% among films), against a bar of 10% and 69% for predicting no change", "least_change_taken_as_resolved": "17%"}}, "failed": {"Tauc gap, between like materials": "an error in a change of 29%, against a bar of 9% and 24% for predicting no change"}}, "atoms_in_the_cell": {"Sb": 42, "Te": 60}, "density_g_per_cm3": 5.895, "youngs_modulus_gpa": null, "mean_coordination": 2.667, "mean_bond_length_angstrom": 2.888, "formation_energy_ev_per_atom": 0.013, "refractive_index": 5.158, "tauc_gap_ev": 0.611, "bulk_modulus_gpa": null, "shear_modulus_gpa": null, "hse06_gap_between_levels_at_gamma_ev": 0.512, "failures": ["It gave no response to a field. As VASP had left it, its gap in r²SCAN is under 0.25 eV, which is too narrow for a finite field."], "structure_from_the_learned_potential": {"cubic_cell_side_angstrom": 15.05, "positions_angstrom": {"Sb": [[1.509, 6.033, 8.729], [8.824, 6.63, 1.748], [5.426, 9.538, 1.359], [11.939, 5.983, 9.182], [4.475, 12.076, 2.586], [7.502, 4.633, 7.157], [13.315, 14.489, 11.794], [10.443, 2.361, 12.201], [3.626, 5.626, 1.648], [1.764, 10.384, 8.871], [7.546, 1.539, 9.625], [1.961, 3.214, 3.782], [14.958, 9.005, 12.045], [9.903, 6.185, 12.808], [6.854, 3.613, 14.467], [8.793, 12.976, 7.978], [13.158, 5.308, 5.188], [4.744, 2.973, 9.862], [1.312, 10.463, 4.744], [4.231, 2.976, 5.687], [8.272, 1.544, 3.66], [4.434, 10.656, 11.705], [5.958, 7.566, 5.232], [11.442, 1.822, 8.426], [0.334, 1.801, 5.771], [10.171, 12.713, 14.267], [14.256, 5.492, 1.452], [8.047, 10.886, 10.414], [12.587, 13.369, 6.135], [10.203, 7.69, 5.472], [10.328, 10.642, 5.336], [12.628, 8.917, 13.758], [4.541, 1.023, 12.045], [5.443, 8.032, 9.19], [6.776, 14.575, 0.716], [3.767, 5.527, 12.671], [10.103, 13.189, 3.246], [1.123, 11.133, 13.748], [9.956, 3.928, 3.44], [13.407, 11.448, 2.025], [3.696, 13.526, 6.547], [1.107, 14.521, 3.266]], "Te": [[4.313, 5.339, 7.231], [7.762, 8.949, 3.372], [6.635, 5.048, 4.141], [10.113, 14.854, 6.114], [1.59, 8.415, 6.812], [14.528, 9.019, 0.802], [3.828, 14.932, 4.09], [10.274, 4.376, 6.219], [7.282, 1.089, 12.946], [2.255, 12.505, 11.443], [12.87, 2.756, 10.747], [0.805, 0.489, 12.571], [5.642, 14.267, 9.539], [12.6, 6.045, 13.735], [11.453, 7.281, 2.827], [7.318, 11.798, 14.676], [6.191, 5.009, 11.256], [2.591, 1.416, 7.555], [7.925, 7.606, 7.536], [0.931, 12.716, 6.487], [10.745, 8.045, 10.695], [9.718, 0.427, 1.461], [9.096, 4.134, 9.642], [9.1, 8.314, 14.489], [1.446, 6.231, 14.891], [0.783, 5.803, 4.016], [3.981, 13.903, 14.991], [13.643, 15.046, 8.179], [2.168, 3.971, 10.733], [3.561, 8.13, 3.053], [14.408, 6.282, 10.639], [2.267, 0.797, 1.018], [10.485, 10.889, 1.474], [3.849, 3.065, 14.101], [5.8, 6.501, 0.051], [10.015, 0.061, 10.226], [13.28, 12.378, 13.825], [14.232, 2.686, 0.99], [12.622, 7.87, 7.097], [7.628, 11.231, 6.095], [2.718, 8.193, 10.654], [12.624, 2.772, 3.813], [7.048, 1.569, 6.842], [12.892, 14.283, 3.308], [5.146, 10.811, 8.723], [6.985, 13.314, 3.34], [6.86, 8.5, 11.618], [11.882, 0.623, 13.883], [13.412, 10.051, 4.501], [10.488, 11.285, 11.855], [6.573, 12.842, 11.916], [3.432, 9.426, 14.237], [14.451, 3.974, 7.398], [6.1, 2.317, 1.907], [4.268, 10.921, 5.201], [14.099, 10.476, 9.864], [9.75, 3.942, 0.057], [0.091, 3.027, 13.366], [1.365, 11.988, 2.033], [11.053, 11.235, 8.042]]}}, "structure_relaxed_by_dft": {"cubic_cell_side_angstrom": 15.322, "positions_angstrom": {"Sb": [[1.673, 6.122, 9.028], [9.016, 6.764, 1.754], [5.505, 9.778, 1.442], [12.119, 6.107, 9.45], [4.574, 12.249, 2.73], [7.741, 4.805, 7.319], [13.556, 14.874, 12.098], [10.732, 2.535, 12.238], [3.703, 5.794, 1.735], [1.715, 10.458, 8.931], [7.624, 1.628, 9.648], [1.967, 3.158, 4.008], [15.114, 8.984, 12.162], [10.038, 6.476, 13.02], [7.083, 3.641, 14.797], [9.153, 13.245, 8.124], [13.293, 5.365, 5.228], [4.852, 3.186, 10.147], [1.149, 10.452, 4.773], [4.069, 3.032, 6.07], [8.428, 1.62, 3.566], [4.547, 11.028, 11.834], [6.143, 7.808, 5.362], [11.933, 1.744, 8.506], [0.233, 1.814, 5.982], [10.48, 12.999, 14.482], [14.673, 5.515, 1.558], [8.188, 11.148, 10.628], [12.839, 13.455, 6.254], [10.365, 7.838, 5.581], [10.356, 10.795, 5.431], [12.852, 8.975, 13.979], [4.797, 1.238, 12.354], [5.609, 8.2, 9.342], [6.821, 14.706, 0.668], [4.026, 5.687, 13.016], [10.416, 13.466, 3.295], [1.164, 11.083, 13.94], [10.02, 4.076, 3.498], [13.739, 11.611, 1.92], [3.563, 13.544, 6.7], [1.148, 14.715, 3.199]], "Te": [[4.228, 5.534, 7.38], [7.806, 9.163, 3.434], [6.755, 5.201, 4.469], [10.453, 15.067, 6.263], [1.425, 8.502, 6.871], [14.835, 9.186, 0.674], [3.684, 15.177, 4.384], [10.439, 4.394, 6.274], [7.556, 1.208, 13.164], [2.211, 12.553, 11.554], [13.279, 2.617, 10.895], [0.746, 0.381, 13.154], [6.06, 14.588, 9.376], [12.647, 6.152, 14.141], [11.576, 7.411, 2.946], [7.378, 12.113, 14.772], [6.367, 5.185, 11.463], [2.351, 1.534, 7.84], [8.035, 7.884, 7.667], [0.81, 12.728, 6.504], [11.079, 8.252, 10.922], [9.926, 0.386, 1.53], [9.492, 4.473, 9.834], [9.233, 8.521, 14.811], [1.552, 6.191, 15.187], [0.825, 5.733, 4.131], [4.042, 14.152, 15.244], [13.959, 15.087, 8.331], [2.24, 4.129, 11.02], [3.675, 8.293, 3.075], [14.704, 6.296, 11.028], [2.533, 0.809, 1.121], [10.637, 11.225, 1.454], [4.022, 3.136, 14.306], [5.824, 6.545, 0.016], [10.172, 0.336, 10.377], [13.447, 12.632, 14.077], [14.293, 2.788, 0.97], [12.775, 7.916, 7.158], [7.799, 11.614, 6.307], [2.77, 8.344, 10.725], [12.637, 2.868, 3.811], [7.46, 1.843, 6.888], [13.136, 14.417, 3.448], [5.208, 10.973, 8.891], [7.083, 13.454, 3.226], [7.027, 8.787, 11.77], [11.996, 0.737, 14.075], [13.632, 10.156, 4.446], [10.576, 11.446, 12.131], [6.699, 13.166, 12.072], [3.5, 9.599, 14.437], [14.582, 4.018, 7.446], [6.237, 2.406, 1.954], [4.284, 11.113, 5.304], [14.336, 10.488, 9.986], [9.866, 4.201, 0.096], [0.187, 2.977, 13.732], [1.329, 12.193, 1.971], [11.288, 11.297, 8.091]]}}, "structure_as_vasp_had_left_it": {"cubic_cell_side_angstrom": 15.32, "positions_angstrom": {"Sb": [[1.678, 6.124, 8.986], [9.01, 6.78, 1.772], [5.508, 9.793, 1.404], [12.136, 6.113, 9.444], [4.579, 12.261, 2.726], [7.758, 4.775, 7.323], [13.549, 14.881, 12.086], [10.712, 2.517, 12.268], [3.669, 5.806, 1.707], [1.716, 10.475, 8.925], [7.617, 1.634, 9.675], [1.969, 3.161, 3.987], [15.122, 8.998, 12.151], [10.04, 6.437, 13.044], [7.08, 3.646, 14.783], [9.128, 13.273, 8.098], [13.322, 5.393, 5.223], [4.847, 3.186, 10.138], [1.165, 10.46, 4.757], [4.089, 3.022, 6.043], [8.433, 1.632, 3.579], [4.532, 11.014, 11.851], [6.129, 7.769, 5.349], [11.903, 1.73, 8.527], [0.233, 1.822, 5.977], [10.46, 12.985, 14.495], [14.633, 5.538, 1.531], [8.172, 11.154, 10.622], [12.859, 13.443, 6.255], [10.363, 7.826, 5.611], [10.353, 10.786, 5.44], [12.845, 8.968, 13.956], [4.777, 1.234, 12.351], [5.589, 8.196, 9.35], [6.85, 14.703, 0.685], [4.004, 5.694, 13.003], [10.413, 13.454, 3.321], [1.125, 11.115, 13.936], [10.041, 4.091, 3.483], [13.725, 11.617, 1.914], [3.584, 13.554, 6.7], [1.146, 14.718, 3.202]], "Te": [[4.248, 5.533, 7.363], [7.814, 9.141, 3.423], [6.76, 5.174, 4.436], [10.468, 15.07, 6.235], [1.425, 8.505, 6.87], [14.824, 9.189, 0.671], [3.695, 15.193, 4.377], [10.459, 4.388, 6.27], [7.549, 1.201, 13.17], [2.2, 12.564, 11.55], [13.269, 2.6, 10.913], [0.754, 0.371, 13.149], [5.993, 14.596, 9.452], [12.686, 6.132, 14.107], [11.584, 7.409, 2.961], [7.397, 12.09, 14.792], [6.363, 5.186, 11.462], [2.364, 1.541, 7.834], [8.027, 7.848, 7.666], [0.826, 12.733, 6.513], [11.062, 8.239, 10.934], [9.93, 0.384, 1.544], [9.452, 4.427, 9.839], [9.254, 8.518, 14.805], [1.519, 6.212, 15.144], [0.836, 5.749, 4.105], [4.06, 14.135, 15.247], [13.962, 15.093, 8.337], [2.221, 4.13, 11.003], [3.672, 8.306, 3.059], [14.694, 6.295, 10.98], [2.544, 0.803, 1.112], [10.652, 11.2, 1.467], [4.024, 3.146, 14.314], [5.816, 6.554, 0.006], [10.155, 0.298, 10.391], [13.444, 12.626, 14.081], [14.296, 2.796, 0.962], [12.791, 7.929, 7.175], [7.781, 11.589, 6.312], [2.769, 8.339, 10.729], [12.672, 2.886, 3.806], [7.456, 1.79, 6.904], [13.139, 14.428, 3.446], [5.208, 10.975, 8.89], [7.101, 13.457, 3.259], [7.013, 8.792, 11.78], [11.996, 0.722, 14.092], [13.628, 10.179, 4.46], [10.568, 11.44, 12.134], [6.686, 13.166, 12.088], [3.481, 9.621, 14.447], [14.606, 4.037, 7.453], [6.238, 2.396, 1.946], [4.283, 11.106, 5.301], [14.33, 10.515, 9.981], [9.878, 4.17, 0.088], [0.21, 2.978, 13.719], [1.347, 12.184, 1.981], [11.271, 11.33, 8.107]]}}, "notes_on_the_results": {"why_null": "Values of youngs_modulus_gpa, bulk_modulus_gpa and shear_modulus_gpa that aren't known to be sound are left out."}, "run_times": ["melt and quench on a learned NEP in LAMMPS, and an anneal on PET-MAD-S 1.6, 6 runs (98 to 102 atoms): 981 to 1,382 s each on 4 vCPUs (AMD EPYC).", "r²SCAN+rVV10 relaxation in our DFT code, 5 runs (98 to 102 atoms): 75 to 80 s each on 8 vCPUs (AMD EPYC).", "r²SCAN optical spectrum and HSE06 levels in our DFT code, 5 runs (98 to 102 atoms): 133 to 476 s each on 16 vCPUs (AMD EPYC, Intel Xeon)."]}